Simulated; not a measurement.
{"formula": "Na2Mn(SO4)2", "space_group": "C2/c", "property": "altermagnetism and spin splitting", "method": {"name": "r²SCAN+U (U = 1.7 eV on Mn)", "program": "dft", "known_error": "Its classing of a given order agreed with a second analysis for all 137 antiferromagnets in our tests, so it is as sure as the calculated order and structure."}, "notes": ["The remaining notes are on the crystal's structure and ground state.", "In our tests on oxides of divalent Mn or Ni, the gap in r²SCAN with a U was mostly too narrow, by up to 1.8 eV.", "r²SCAN+U can choose the wrong magnetic order, or give one to a crystal that really has none."], "values": {"is_altermagnet": false, "largest_spin_moment_within_a_sphere_μB": 4.28}, "structure": {"cell": {"a": 10.067, "b": 8.132, "c": 8.676, "beta": 116.68}, "sites": [["Na", "8f", 0.137, 0.0532, 0.4404], ["Mn", "4e", 0, 0.5789, 0.25], ["S", "8f", 0.1901, 0.2865, 0.1872], ["O", "8f", 0.1111, 0.1277, 0.141], ["O", "8f", 0.1464, 0.3949, 0.0357], ["O", "8f", 0.1464, 0.2389, 0.7308], ["O", "8f", 0.1543, 0.369, 0.3173]], "relaxed_in": "r²SCAN+U (U = 1.7 eV on Mn)", "starting_structure": "a measured one from the Crystallography Open Database"}, "ground_state": {"method": "r²SCAN+U", "program": "dft", "energy_above_hull_meV_per_atom": 1, "magnetic_order": "antiferromagnetic"}, "notes_on_the_results": {"notes": ["In the calculated order, spins are parallel out to 4.52 Å, and opposed in all of the Mn–Mn pairs at 5.68 Å and in all at 6.47 Å. The real crystal's pattern can be another.", "It isn't an altermagnet, since a translation takes one spin's atoms to the other's, which makes the two spins' bands the same at every k-point. None of the orders that were searched is one."]}}